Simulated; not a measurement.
{"formula": "SrMgP3O2N5", "space_group": "P2_1/c", "property": "point defect", "of": {"defect": "Mg on Sr's site"}, "method": {"name": "HSE06 supercell at one k-point, with the atoms held where r²SCAN left them after a search in PBEsol, and corrected for its size", "program": "VASP 6.6.1, with our DFT code for the band gap and the permittivities, and pydefect 0.10.1 for the correction"}, "notes": ["Charges from +2 to −2 were calculated, in a supercell of 96 atoms whose images lie 9.6 Å apart. There, at one mean-value k-point, away from Γ, VASP relaxed 17 defect structures with PBEsol, and then, with r²SCAN, the best at each charge that the defect held. A relaxation stops, often at its first step in the second functional, once it is predicted to gain under 4 meV more in the first or 8 meV in the second, and that gain is counted. One that runs out of steps may have up to 50 meV left. The size correction (after Kumagai and Oba) uses a static permittivity of 9.3 to 10.6 by axis.", "An electron that might trap itself beside it wasn't sought.", "The remaining notes are on the crystal's structure and ground state.", "The gap in r²SCAN is typically 20 to 30% too narrow, by our tests."], "caution": "Some of these results are doubtful; see the notes after them.", "values": {"stable_charges": null, "transition_levels": null}, "structure": {"cell": {"a": 6.942, "b": 6.622, "c": 13.954, "beta": 118.42}, "sites": [["Sr", "4e", 0.0188, 0.2457, 0.3935], ["Mg", "4e", 0.4797, 0.0065, 0.115], ["P", "4e", 0.2242, 0.2406, 0.7102], ["P", "4e", 0.2408, 0.7245, 0.9116], ["P", "4e", 0.4366, 0.5172, 0.1195], ["O", "4e", 0.2125, 0.0917, 0.1298], ["O", "4e", 0.2788, 0.55, 0.4502], ["N", "4e", 0.0142, 0.6997, 0.7992], ["N", "4e", 0.2295, 0.5822, 0.0029], ["N", "4e", 0.3243, 0.0239, 0.6971], ["N", "4e", 0.3911, 0.2046, 0.3381], ["N", "4e", 0.4478, 0.6889, 0.8898]], "relaxed_in": "r²SCAN", "starting_structure": "a calculated one from the Materials Project"}, "ground_state": {"method": "r²SCAN", "program": "our DFT code", "energy_above_hull_meV_per_atom": 0, "magnetic_order": "none"}, "notes_on_the_results": {"notes": ["VASP then ran HSE06 on four of the defect's structures and on the perfect cell, with the atoms held. Those are the states that were stable in r²SCAN or might become so, and the hybrid hasn't tested any other charge. The valence-band top is the perfect cell's highest level, moved by r²SCAN's step from its k-point to the true top, and the gap of 5.6 eV is HSE06's by our DFT code.", "Its levels in HSE06 aren't settled, since the study in r²SCAN, with self-interaction taken out, traps a hole on it, and the hybrid binds it less than that study does, and by under 0.6 eV if at all, on a structure from that study.", "Counting from the valence-band top, the study from r²SCAN's energies, in the same gap, has (+1/0) at 0.56 eV; (0/−1) at 5.03 eV. That study's energy at a charge of +1 isn't plain r²SCAN's, whose self-interaction tends to spread a carrier. The trapped hole's energy is taken from its orbital, as calculated in the same structure without that carrier. Not all of that study's levels are settled.", "These further numbers aren't settled. By HSE06's own states, at +1, 0, −1 and −2, (+1/0) lies 0.14 eV above the valence-band top, (0/−1) lies 0.60 eV below the conduction-band bottom and (−1/−2) lies 0.02 eV below the conduction-band bottom. The energy of so spread a hole depends on the cell. At its one k-point, the perfect crystal's highest filled level lies 0.04 eV below the valence-band top, and the hole gains up to 0.12 eV by exchange with itself."], "on_the_method": {"known_error": "This sort of defect wasn't checked systematically, but donors' levels deeper than 0.1 eV were 0.3 eV from measured ones on average, and anion vacancies' 0.5 eV."}}, "run_times": {"this_property": ["Our DFT code, r²SCAN single point (48 atoms, 18 k-points): 12 s on 16 vCPUs (Intel Xeon).", "Our DFT code, HSE06 single point with band energies (48 atoms, 8 k-points, bands at 1 k-point): 92 s on 16 vCPUs (AMD EPYC).", "Our DFT code, r²SCAN single point with band energies (48 atoms, 36 k-points, bands at 4 k-points): 18 s on 16 vCPUs (Intel Xeon).", "Our DFT code, r²SCAN DFPT Γ-point phonons, permittivity and Born charges with their ground state (48 atoms, 18 k-points, further k-points of its own for the field's response): 2.3 min on 16 vCPUs (AMD EPYC).", "pydefect, finite-size charge corrections, 30 runs: 1 to 5 s each on 4 vCPUs (AMD EPYC), summing to 78 s.", "Its runs, timed or not, include those on the perfect crystal, and the semilocal search for the defect's structures."]}}